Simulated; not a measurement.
{"formula": "AgAuIn2S4", "space_group": "I-42m", "property": "refractive index and optical absorption", "method": {"name": "r²SCAN+rVV10 by independent particles, moved to HSE06's gap, without excitons, local fields, phonons or spin–orbit coupling", "program": "dft"}, "notes": ["The remaining notes are on the crystal's structure and ground state.", "The ground state's two gaps alone don't show whether spin–orbit coupling has inverted the bands.", "r²SCAN+rVV10 puts Cu's and Ag's filled d levels too high, so such a compound's gap is typically 0.6 to 1.1 eV too narrow, and can close."], "caution": "Some of these results are doubtful; see the notes after them.", "values": {"refractive_index_at_589_nm": null, "onset_of_direct_absorption_at_1_per_μm_eV": null}, "structure": {"cell": {"a": 5.677, "c": 11.906}, "sites": [["Ag", "2a", 0, 0, 0], ["Au", "2b", 0, 0, 0.5], ["In", "4d", 0, 0.5, 0.25], ["S", "8i", 0.2477, 0.2477, 0.3729]], "relaxed_in": "r²SCAN+rVV10", "starting_structure": "a calculated one from the Alexandria database"}, "ground_state": {"method": "r²SCAN+rVV10", "program": "dft", "energy_above_hull_meV_per_atom": 94, "magnetic_order": "none"}, "notes_on_the_results": {"notes": ["The unshifted direct gap is under 0.15 eV. The dipoles grow as one over that gap, and a shift doesn't shrink them, so the absorption near the edge can be far too high. So none of the figures in these notes is given as a value.", "Optical spectrum by independent particles, in the DFT code with r²SCAN+rVV10, without excitons, local fields, phonons or spin–orbit coupling. Every transition is moved up by 0.64 eV, which makes the least direct gap 0.78 eV, as in HSE06. That is also its band gap.", "The transition across r²SCAN+rVV10's least direct gap, at Γ, is allowed: its Kane energy 2|p|²/m is 2.89 eV, as a mean over polarisations (4.3 across c and 0.00 along c). That is summed over the 2 transitions within about 0.03 eV of the lowest.", "Averaged over polarisations, absorption reaches 1 per μm (10⁴ cm⁻¹) at 0.78 eV, which is at the band gap of 0.78 eV, and 10 per μm at 2.32 eV. At 589 nm (2.10 eV) it is 8.8 per μm.", "Some polarisation reaches 1 per μm at 0.78 eV, and at 1.09 eV all of them do, a spread of 0.31 eV. By axis, it is first reached at 0.78 eV across c and 1.09 eV along c.", "Up to 8 eV, the mean ε₂, smoothed by 0.1 eV, has peaks of 3.2 at 3.1 eV, 8.5 at 6.8 eV and 8.5 at 7.6 eV.", "With the ions held, the mean permittivity is 7.86 in the static limit, for a long-wave index of 2.80 and a birefringence of 0.011. At 589 nm the mean refractive index is 2.71 (2.61 across c and 2.91 along c), with a birefringence of 0.306. That photon's energy lies above the direct gap, so the index there is the real part of a complex one, and can change fast with the wavelength. The mean index rises by 0.0527 from 656 to 486 nm, for an Abbe number of 32.5, which doesn't count, since the crystal absorbs at or near those wavelengths.", "Sunlight (AM1.5G) offers 56.0 mA/cm² above the band gap of 0.78 eV, of which a film 500 nm thick on a mirror, with no reflection at its front, absorbs 55.1. With only the radiative loss of a perfect absorber with that gap, the film's efficiency would be 25.1%.", "The shift exceeds the gap that it corrects, so the strength of the absorption near the edge is uncertain. If p, d or f levels of Au form a band edge, spin–orbit coupling mixes them, which can shrink the spread between polarisations."], "on_the_method": {"known_error": "Our tests don't cover a spectrum that fails its checks."}}, "run_times": {"this_property": ["HSE06 single point with band energies, 2 runs (8 atoms, 75 k-points): 22 s (bands at 2 k-points) and 29 s (bands at 3 k-points) on 16 vCPUs (AMD EPYC).", "HSE06 single point (8 atoms, 75 k-points): 42 s on 16 vCPUs (AMD EPYC).", "r²SCAN+rVV10 single point with independent-particle optics, 2 runs (8 atoms, 200 k-points): 26 s (1 k-point for the optics, 11 empty bands) and 9.2 min (36 empty bands, k·p interpolation between the k-points) on 4 vCPUs (AMD EPYC).", "Together these used 63 vCPU-minutes."]}}